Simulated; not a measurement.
{"formula": "Y3Pd5Cu2", "space_group": "P4/mbm", "property": "plasma frequency and Fermi velocity", "method": {"name": "r²SCAN", "program": "The DFT code and BoltzTraP2 26.3.1", "known_error": "In our tests on 28 metals, its plasma frequencies missed the measured ones by 13% in the median and were mostly too high, most of all in the magnets Fe and FeSn, at 1.7 and 2.6 times the measured."}, "notes": ["BoltzTraP2 interpolated the bands from 1017 irreducible k-points. The sums over the Fermi surface are at 300 K, without spin–orbit coupling. The plasma frequency is Drude's, unscreened. All electrons are taken to have one mean free path λ, which isn't calculated. Correlations that make electrons heavier are left out."], "values": {"plasma_frequency_eV": 3.43, "rms_fermi_velocity_1e5_m_per_s": 4.47, "resistivity_times_mean_free_path_1e-16_ohm_m2": 19.7, "lowest_plasma_frequency_eV": 2.73, "highest_plasma_frequency_eV": 4.52, "resistivity_times_mean_free_path_along_best_axis_1e-16_ohm_m2": 11.8, "resistivity_times_mean_free_path_along_worst_axis_1e-16_ohm_m2": 29.5}, "structure": {"cell": {"a": 9.637, "c": 3.883}, "sites": [["Y", "2a", 0, 0, 0], ["Y", "4g", 0.1737, 0.6737, 0], ["Pd", "2c", 0, 0.5, 0.5], ["Pd", "8j", 0.0731, 0.2137, 0.5], ["Cu", "4g", 0.3805, 0.8805, 0]], "relaxed_in": "r²SCAN", "starting_structure": "a calculated one from the Alexandria database"}, "ground_state": {"method": "r²SCAN", "program": "dft", "energy_above_hull_meV_per_atom": 42, "magnetic_order": "none"}, "notes_on_the_results": {"notes": ["The plasma frequency is 2.73 eV in the ab plane and 4.52 along c, with a root mean square of 3.43. On their own k-mesh, these sums have 0.41 states per eV and atom at the Fermi level.", "The resistivity times λ is 29.5 × 10⁻¹⁶ Ω m² in the ab plane and 11.8 along c, with a harmonic mean of 19.7."]}, "run_times": {"this_property": ["r²SCAN single point with band energies, 11 runs (20 atoms, 112 k-points): from 20 s (bands at 33 k-points) to 1.8 min (bands at 320 k-points) on 16 vCPUs, summing to 11 min.", "BoltzTraP2, band interpolation and Boltzmann transport, 5 runs (20 atoms): from 4 s (13 bands, 33 irreducible k-points) to 10 s (14 bands, 1,017 irreducible k-points) on 4 vCPUs (AMD EPYC), summing to 30 s.", "Together these used 2.9 vCPU-hours."]}}